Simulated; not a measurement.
{"step": "AlF* + H* → Al* + HF*", "face": "γ-TiAl(110)", "about": "Part of a network of reactions for the thermal atomic layer deposition of TiAl on itself. The slab was cut from the crystal at rev-vdW-DF2's lattice (a = 2.808, c = 4.064 Å), and is 8.4 Å thick, with its lowest 57% of atoms held and Al outermost. Its indices are those of the usual four-atom cell, whose a is √2 times that one. In rev-vdW-DF2 it had the lowest surface energy, by only 1 to 3%, of 8 endings of 5 low-index faces that aren't polar, each in its smallest cell, at chemical potentials midway between those of the film's equilibria with its two neighbouring solids. In rev-vdW-DF2's tests of this slab with Cl, CO and an adatom, a finer k-mesh than the energies' moved an energy of adsorption by up to 0.02 eV (1.3%), a wider cell (where the site was the same) by 0.02 eV (1.4%), and more held layers by 0.09 eV (6.0%), where the percentages are of those energies' mean size. The film is taken to be this form of the crystal, though it may grow in another, or be amorphous. The clean slab has no moment in rev-vdW-DF2, but r²SCAN+rVV10 has a magnetic state that is 5 meV an atom lower, which isn't used.", "method": "Plane-wave PAW DFT in our DFT code. rev-vdW-DF2 made the structures and vibrations, from starts that learned potentials proposed, and r²SCAN+rVV10, optB88-vdW and RPBE are single points on those structures. optB88-vdW is close kin to rev-vdW-DF2, so their agreement shows little, and RPBE has no dispersion, so it binds large fragments too weakly. A star marks what is adsorbed. Each fragment is alone in its cell on a clean face, where a film that grows is crowded and rough. Energies are electronic, with no zero-point energy unless they say so. The slab is Al48Ti36, with its lowest 48 atoms held, in a cell of 1.37 nm² by 25 Å, with a dipole correction. Its k-mesh is 2×2 shifted for structures and 3×3 for energies, which are extrapolated from a Gaussian smearing of 0.2 eV. Each energy had a search for lower electronic states. rev-vdW-DF2's also tested for a magnet, and the other methods have spin only where it found one. Wavenumbers are with the slab held still, so by the reduced mass the stretch of a bond to one of its atoms is too low, by up to about half where that atom is much the lighter. Reactants and products are each at their lowest found, and apart, from runs that aren't among those timed here. Atoms count as bonded within 1.22 times the sum of their covalent radii plus 0.1 Å, and hollows of different stacking aren't told apart.", "search": "The learned potential PET-MAD began 18 scans and 40 guesses with the bonds half made, and refined the lowest. Another learned potential climbed from 32 copies of the lowest tops. DFT tried 3 of the lowest paths, and a lower one may exist. Moves between sites and conformers are taken to be faster than the step. One calculator jumped between all these structures, which is the likely cause of any warning on its trajectory's energy.", "known_errors": ["Against 15 barriers of small molecules on Ru, Rh, Ir and NiAl, derived from measurements (three are those of functionals that match molecular beams, one of them RPBE), the mean absolute error was 0.41 eV (46% of the mean size) in rev-vdW-DF2, 0.50 (55%) in r²SCAN+rVV10, 0.35 (39%) in optB88-vdW and 0.16 (18%) in RPBE. On average rev-vdW-DF2 put the 7 from the gas 0.56 eV (77%) too low, the 5 splittings on the surface 0.29 eV (31%) too low and the 3 recombinations 0.28 eV (22%) too high. In rev-vdW-DF2, 29 differences between them of over 0.2 eV (0.87 on average) were 58% off, and 86% had the right sign. So rev-vdW-DF2 missed our pass mark (0.2 eV and 25%, with differences under 50% off and 85% right in sign). RPBE met it. Trends between faces are barely tested. No measured case had a halogen, a precursor or a large ligand, or was on Mo or a silicide.", "In all 26 whole reactions that were checked against tabulated enthalpies (of metal halides, carbonyls and RuO₄), all four methods put the way from the gaseous precursor to the film too far uphill, by a mean 1.6 to 1.9 eV a molecule (47% to 57% of the mean size). Their spread doesn't show this error, and how it's shared among the steps is unknown.", "A random 162 steps were searched again on PET-MAD alone, about three times as hard and from another seed. In rev-vdW-DF2 its top was over 0.1 eV lower (about 14% of a typical barrier) in 24, and that much higher in 11. Only 10 of the lower ones were converged saddles that lead to the products, and those were at most 0.5 eV lower.", "As a test of the program alone, VASP made r²SCAN+rVV10 single points on the same structures for 1099 steps of smaller fragments without spin. Its barriers differed from our DFT code's by a mean 0.004 eV (0.6% of their mean size), and by at most 0.03."], "outcome": "The top is a saddle that was converged on DFT's forces, with a negative curvature along its mode. DFT relaxations from its two sides gave the structures before and after it. Those could stop at 0.05 eV/Å, so either may be a shelf and no true minimum.", "top_above_the_reactants_eV": {"rev-vdW-DF2": 2.67, "r²SCAN+rVV10": 2.91, "optB88-vdW": 2.76, "RPBE": 2.6, "range": "0.31 eV, 11% of their mean size (0.24 eV without RPBE)"}, "reaction_energy_eV": {"rev-vdW-DF2": 2.59, "r²SCAN+rVV10": 2.83, "optB88-vdW": 2.65, "RPBE": 2.39, "range": "0.44 eV, 17% of their mean size (0.24 eV without RPBE)", "signs": "agree"}, "rates": {"about": "By transition-state theory, at kT/h over the highest in free energy of the top and the two sides, with no tunnelling, diffusion or count of equivalent paths. Where two fragments meet, a constant is per site, and is to be multiplied by both coverages. The adsorbate's atoms vibrate harmonically on a rigid slab, with imaginary modes and those under 50 cm⁻¹ raised to that, which understates the entropy of what is loosely bound.", "°C": [200, 300, 400], "forward": {"rev-vdW-DF2_zero_point_change_to_the_top_eV": 0.02, "rev-vdW-DF2_prefactor_over_the_top_at_300_°C_per_s": "2.1e+13", "log10_rate_constant_per_s": {"rev-vdW-DF2": [-15.4, -10.3, -6.7], "r²SCAN+rVV10": [-18.0, -12.5, -8.6], "optB88-vdW": [-16.4, -11.1, -7.4], "RPBE": [-14.7, -9.7, -6.2], "range": [3.3, 2.8, 2.4], "range_without_RPBE": [2.6, 2.2, 1.9]}}, "backward": {"rev-vdW-DF2_zero_point_change_to_the_top_eV": -0.01, "rev-vdW-DF2_prefactor_over_the_top_at_300_°C_per_s": "6.1e+11", "log10_rate_constant_per_s": {"rev-vdW-DF2": [11.0, 11.1, 11.2], "r²SCAN+rVV10": [10.9, 11.1, 11.2], "optB88-vdW": [10.8, 10.9, 11.0], "RPBE": [9.6, 10.0, 10.2], "range": [1.4, 1.1, 1.0], "range_without_RPBE": [0.2, 0.2, 0.2]}}}, "in_rev-vdW-DF2": {"apart": {"AlF*": "Al to 4 Al and 1 Ti", "H*": "H to 1 Al and 2 Ti", "Al*": "Al to 4 Al and 1 Ti", "HF*": "no bond to the slab"}, "along_the_path": {"before": {"eV_against_the_top_on_the_structures_mesh": -2.65, "parting_Al1–F2_Å": 1.67, "forming_F2–H3_Å": 5.02, "bonded": "Al to 4 Al and 1 Ti; H to 1 Al and 2 Ti"}, "top": {"eV_against_the_top_on_the_structures_mesh": 0.0, "parting_Al1–F2_Å": 2.33, "forming_F2–H3_Å": 0.98, "bonded": "Al to 2 Al and 2 Ti"}, "after": {"eV_against_the_top_on_the_structures_mesh": -0.09, "parting_Al1–F2_Å": 4.56, "forming_F2–H3_Å": 0.96, "bonded": "Al to 4 Al and 1 Ti"}}, "at_the_top": {"bonds_to_the_slab_Å": {"Al1–Al(s)": [2.61, 2.62], "Al1–Ti(s)": [2.65, 3.11]}, "own_bonds_Å": {"Al1–F2": 2.33, "F2–H3": 0.98}, "bader_charge_e": -0.37, "bader_charges_e": {"Al1": -0.17, "F2": -0.81, "H3": 0.61}, "work_function_eV": {"clean": 4.29, "with_it": 4.3}, "d_band_centre_of_the_bonded_atoms_when_clean_eV": 1.13, "largest_move_of_a_slab_atom_Å": 0.24, "wavenumbers_cm-1": "15 51 78 99 202 220 322 642 2998", "structure_Å": "Al1 0.00 0.00 1.14; F2 -0.04 -1.93 2.45; H3 -0.08 -2.54 1.68; Ti(s) -0.01 -2.01 -1.23; Ti(s) -0.03 0.76 -1.40; Al(s) 2.26 -0.65 0.01; Al(s) -2.27 -0.65 0.00"}}, "doubts": ["Some of these results are doubtful; see the notes after them."], "notes_on_the_results": {"doubts": ["On a rigid slab the saddle has no imaginary mode, so its lowest one is left out of the rates."]}, "run_times": ["a search for a fragment's poses with the learned potential PET-MAD (86 atoms): 142 s on 16 vCPUs (AMD EPYC).", "a search for a step's saddles with the learned potential PET-MAD (87 atoms): 1,144 s on 16 vCPUs (AMD EPYC).", "rev-vdW-DF2 search for a saddle and its ends in our DFT code, with the learned potential PET-MAD choosing the steps, 2 runs (87 atoms): 610 to 1,293 s each on 16 vCPUs (AMD EPYC, Intel Xeon).", "rev-vdW-DF2 relaxation of a slab in our DFT code (84 atoms): 24 s on 16 vCPUs (AMD EPYC).", "rev-vdW-DF2 single point on a slab in our DFT code, with a search for lower electronic states, 3 runs (84 to 87 atoms): 22 to 397 s each on 16 vCPUs (AMD EPYC).", "r²SCAN+rVV10 single point on a slab in our DFT code, with a search for lower electronic states, 2 runs (84 to 87 atoms): 85 to 138 s each on 16 vCPUs (AMD EPYC).", "optB88-vdW single point on a slab in our DFT code, with a search for lower electronic states, 2 runs (84 to 87 atoms): 35 to 104 s each on 16 vCPUs (AMD EPYC, Intel Xeon).", "RPBE single point on a slab in our DFT code, with a search for lower electronic states, 2 runs (84 to 87 atoms): 26 to 32 s each on 16 vCPUs (AMD EPYC).", "searches for saddles and their ends with a learned potential, and not DFT (87 atoms): 36 s on one shared H100.", "rev-vdW-DF2 force constants of an adsorbate by finite differences in our DFT code (87 atoms): 271 s on 16 vCPUs (AMD EPYC)."]}